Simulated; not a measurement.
{"formula": "BiVO4", "space_group": "I4_1/amd", "property": "point defect", "of": {"defect": "Bi on V's site"}, "method": {"name": "r²SCAN supercell at one k-point, searched from several starting structures in PBEsol, relaxed in VASP, given its energies by single points in our DFT code, corrected for its size, and set against HSE06's band edges", "program": "VASP 6.6.1 for the supercells' structures, with our DFT code for their energies, our DFT code for the band edges and the permittivity, and pydefect 0.10.1 for the correction", "known_error": "This sort of defect wasn't checked systematically, but donors' levels deeper than 0.1 eV were 0.4 eV from measured ones on average, and anion vacancies' 0.6 eV; formation energies were 0.5 eV off for Schottky and Frenkel pairs, nearly all in halides, and a like calculation of neutral oxygen vacancies was 0.8 eV off. All those tests but the oxygen vacancies' had VASP's energies for the supercells, and not our DFT code's. The cells weren't relaxed again in our DFT code, which would usually change the energies only slightly. A capture's relaxation and emission peak are more sensitive to that."}, "notes": ["Charges from +4 to −2 were calculated, in a supercell of 48 atoms whose images lie 9.7 Å apart. There, at one mean-value k-point, away from Γ, VASP relaxed 25 defect structures with PBEsol, and then, with r²SCAN, the best at each charge that the defect held. A relaxation stops, often at its first step in the second functional, once it is predicted to gain under 4 meV more in the first or 8 meV in the second, and that gain is counted. One that runs out of steps may have up to 50 meV left. The size correction (after Kumagai and Oba) uses a static permittivity of 49 to 52 by axis.", "The remaining notes are on the crystal's structure and ground state.", "With spin–orbit coupling a gap in r²SCAN is usually too narrow, so it needn't be nearer the real one than the gap without."], "caution": "Some of these results are doubtful; see the notes after them.", "structure": {"origin_choice": 2, "cell": {"a": 7.303, "c": 6.441}, "sites": [["Bi", "4a", 0, 0.75, 0.125], ["V", "4b", 0, 0.25, 0.375], ["O", "16h", 0, 0.0689, 0.2059]], "relaxed_in": "r²SCAN", "starting_structure": "a measured one from the Crystallography Open Database"}, "values": {"host_band_gap_eV": 3.74, "stable_charges": null, "transition_levels": [{"charges": "+3/+1", "above_valence_band_eV": null, "below_conduction_band_eV": null}, {"charges": "+1/0", "above_valence_band_eV": null, "below_conduction_band_eV": null}, {"charges": "0/-2", "above_valence_band_eV": null, "below_conduction_band_eV": null}], "formation_energy_with_fermi_level_at_valence_band_top_eV": {"+4": null, "+3": null, "+2": null, "+1": 2.21, "0": 2.76, "-1": 4.68, "-2": 6.43}, "formation_energy_with_fermi_level_in_mid_gap_eV": null, "growth_for_these_energies": {"favours_the_defect": "most", "chemical_potentials_from_elements_at_0_K_eV": {"Bi": -1.64, "V": -6.65}, "in_equilibrium_with": ["O₂ gas at 1000 K and 1 bar", "solid Bi₄V₂O₁₁ from the Materials Project"]}, "opposite_growth": {"chemical_potentials_from_elements_at_0_K_eV": {"Bi": -0.92, "V": -3.98}, "in_equilibrium_with": ["solid V₉O₁₇", "solid V₆O₁₃ from the Materials Project"], "adds_to_formation_energy_eV": 1.94}, "unpaired_electrons": {"+3": null, "+1": 1, "0": 0, "-2": 0}, "capture_of_a_carrier": {"charge_before": -1, "captures": "hole", "zero_phonon_line_eV": 1.92, "relaxation_energy_eV": 1.04, "mean_phonon_energy_meV": 48, "huang_rhys_factor": 21.4, "classical_barrier_to_nonradiative_capture_eV": 0.19, "emission_peak_if_radiative_eV": 0.88, "emission_width_at_300_K_eV": 0.62}}, "ground_state": {"method": "r²SCAN", "program": "our DFT code", "energy_above_hull_meV_per_atom": 0, "magnetic_order": "none"}, "notes_on_the_results": {"notes": ["Aligned by the mean electrostatic potential, HSE06's valence-band top lies 0.46 eV below r²SCAN's, and its conduction-band bottom 0.42 eV above r²SCAN's, whose gap is 2.87 eV with the supercell's settings. These values leave out spin–orbit coupling, which narrows the ground state's gap by 0.20 eV. Unless it is said below, a deep level stays put while those edges move, so its depth changes by that edge's shift.", "The formation energies and levels are from single points in our DFT code with r²SCAN, at the same k-point, on the structures that VASP relaxed: the perfect cell's and the defect's at charges of +4, +3, +2, +1, 0, −1 and −2. The elements' energies are our DFT code's too, as the chemical potentials are. The structures, the spins, the orbitals that decide which states count and the relaxation that follows a capture are VASP's. So are r²SCAN's own gap and band edges above.", "A charge between +3 and +1 may be stable too. A charge between 0 and −2 may be stable too.", "At a charge of 0, it has 4 O at 2.00 Å, where V had 4 O at 1.71 Å. At a charge of +1, with one unpaired electron and 90% of the atoms' spin on two O, it has 4 O at 2.06 to 2.37 Å, where V had 4 O at 1.71 Å, and lies 0.7 Å off the site, and one O atom has moved 2.8 Å off its site, and two O have formed a bond of 1.39 Å. At a charge of −2, it has 4 O at 2.11 to 2.29 Å, where V had 4 O at 1.71 Å, and lies 0.5 Å off the site, and one O atom has moved 0.9 Å away from the defect's site. At a charge of +3, with one unpaired electron and 56% of the atoms' spin on two O, it has 3 O at 2.03 to 2.46 Å, where V had 4 O at 1.71 Å (of which 1 O is now 3.00 Å away), and lies 1.0 Å off the site, and one O atom has moved 3.0 Å off its site, and two O have formed a bond of 1.33 Å.", "At a charge of −1 the defect can capture a hole from the valence-band top, which frees 1.92 eV. The atoms then move, by 5.8 amu^½ Å in mass-weighted distance, and give 1.04 eV to phonons, so the emission peaks at 0.88 eV. Of that relaxation, 0.34 eV is the correction for the cell's size, mostly for the ions' polarisation beyond it. The motion and its forces are only those within the cell. By the forces that set off that motion, the phonons' mean energy is 48 meV, and so the Huang–Rhys factor is 21. That makes the band 0.53 eV wide at half its height in the cold, and 0.62 eV at 300 K. The two states' parabolas cross 0.19 eV up, which is the classical barrier to capture without light. Any error in HSE06's gap passes into these energies. This capture is at the level (0/−1), 1.92 eV above the valence-band top and 1.82 eV below the conduction-band bottom. That isn't among the levels above, since the state at a charge of −1 misses being stable by 0.09 eV where it comes nearest. In that state, with one unpaired electron and 70% of the atoms' spin on two O and one Bi, it has 4 O at 2.06 to 2.12 Å, where V had 4 O at 1.71 Å, and lies 0.3 Å off the site. Stiff modes rule the phonons' mean energy, so the Huang–Rhys factor is a lower bound. In our tests in GaN, this method's emission peaks were 0.15 to 0.9 eV too low.", "O₂ is taken as no richer than at 1000 K and 1 bar, and all else is at 0 K. With the Fermi level less than 0.53 eV below the conduction-band bottom its energy is below zero, so it would form until it had pushed the Fermi level back. The supercell's shape and volume were held, and the strain around this Bi reaches its images, so the formation energies may be too high or too low.", "At a charge of +4, where it isn't stable, the last carriers may be the band's own, which only so small a cell holds near the defect. The size correction reaches 1.6 eV, so the energy at a charge of +4 is less sure. An electron that might trap itself beside it wasn't sought. Only the nearest neighbours are listed, so longer bonds may be left out. In such a compound of Bi and V, HSE06's gap may be too wide as well as too narrow, and the levels' depths err with it. The edges' error also passes into the formation energies of charged states, and of those with a shallow or localised carrier.", "Another form of this crystal is 1 meV per atom lower, so this one may be unstable to a distortion that this supercell can't hold.", "At one or more charges, the potentials at the distant atoms, on which the correction for the supercell's size is aligned, disagree among themselves. So that correction is unusually uncertain there, and the values that it's likeliest to spoil aren't given.", "With two or more holes, this defect may have a lower structure than the search found, since the atoms around it can then bond or move in more ways than were tried. So the values that this is likeliest to change aren't given, and the others are for the structures that were found.", "The remaining notes are on the crystal's structure and ground state.", "Without spin–orbit coupling, a wide gap in r²SCAN of an oxide of Bi is typically within about 10% of the measured edge of absorption."]}, "run_times": {"this_property": ["Our DFT code, r²SCAN single point, 9 runs: from 8 s (12 atoms, 4×4×4 k-mesh) to 67 s (48 atoms, 1 k-point, spin-polarised, charged cell) on 4 vCPUs, summing to 5.2 min.", "Our DFT code, HSE06 single point with band energies (12 atoms, 4×4×4 k-mesh, bands at 3 k-points): 38 s on 16 vCPUs (AMD EPYC).", "Our DFT code, r²SCAN single point with band energies (12 atoms, 5×5×5 k-mesh, bands at 4 k-points): 7 s on 4 vCPUs (AMD EPYC).", "Our DFT code, r²SCAN DFPT Γ-point phonons, permittivity and Born charges with their ground state (12 atoms, 5×5×5 k-mesh, further k-points of its own for the field's response): 34 s on 16 vCPUs (AMD EPYC).", "pydefect, finite-size charge corrections, 31 runs: 2 to 5 s each on 4 vCPUs, summing to 78 s.", "Its runs, timed or not, include those on the perfect crystal, and any on an element, but not those behind its hull of competing phases."]}}